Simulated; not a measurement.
{"formula": "AgMg2InS4", "space_group": "I-42m", "property": "point defect", "of": {"defect": "N on S's site"}, "method": {"name": "HSE06 supercell at one k-point, with the atoms held where r²SCAN left them after a search in PBEsol, and corrected for its size", "program": "VASP 6.6.1, with our DFT code for the band gap and the permittivities, and pydefect 0.10.1 for the correction", "known_error": "Only two deep acceptors' levels were checked, which were 0.06 and 0.13 eV deeper than measured; it binds localised holes less deeply than our study in r²SCAN, by up to 2 eV in the widest gaps."}, "notes": ["Charges from +3 to −1 were calculated, in a supercell of 48 atoms whose images lie 10.8 Å apart. There, at one mean-value k-point, away from Γ, VASP relaxed 16 defect structures with PBEsol, and then, with r²SCAN, the best at each charge that the defect held. A relaxation stops, often at its first step in the second functional, once it is predicted to gain under 4 meV more in the first or 8 meV in the second, and that gain is counted. One that runs out of steps may have up to 50 meV left. The size correction (after Kumagai and Oba) uses a static permittivity of 7.4 to 7.6 by axis.", "Only the nearest neighbours are listed, so longer bonds may be left out.", "The remaining notes are on the crystal's structure and ground state.", "r²SCAN puts Cu's and Ag's filled d levels too high, so such a compound's gap is typically 0.6 to 1.1 eV too narrow, and can close."], "caution": "Some of these results are doubtful; see the notes after them.", "structure": {"cell": {"a": 5.797, "c": 11.238}, "sites": [["Ag", "2a", 0, 0, 0], ["Mg", "4d", 0, 0.5, 0.25], ["In", "2b", 0, 0, 0.5], ["S", "8i", 0.2429, 0.2429, 0.3698]], "relaxed_in": "r²SCAN", "starting_structure": "a calculated one from the Alexandria database"}, "values": {"host_band_gap_eV": 2.82, "stable_charges": null, "transition_levels": [{"charges": "+2/0", "above_valence_band_eV": null, "below_conduction_band_eV": null}, {"charges": "0/-1", "above_valence_band_eV": 0.96, "below_conduction_band_eV": 1.86}]}, "ground_state": {"method": "r²SCAN", "program": "our DFT code", "energy_above_hull_meV_per_atom": 15, "magnetic_order": "none"}, "notes_on_the_results": {"notes": ["VASP then ran HSE06 on five of the defect's structures and on the perfect cell, with the atoms held. Those are the states that were stable in r²SCAN or might become so, and the hybrid hasn't tested any other charge. The valence-band top is the perfect cell's highest level, moved by r²SCAN's step from its k-point to the true top, and the gap of 2.8 eV is HSE06's by our DFT code.", "The study in r²SCAN has these doubts. The closed shell at a charge of +1 came out unstable beside a stable open one, from whose structure it wasn't started. So a lower form or spin of it may have been missed, and its energy and levels aren't settled. The hybrid ran only on its structures, so a level beside a charge of +1 isn't settled here either.", "As the Fermi level rises through the gap, the defect's charge seems to go from +2 to 0, then −1. (+2/0) isn't settled, and came out 0.23 eV above the valence-band top and 2.58 eV below the conduction-band bottom. It takes more than one electron at once (negative U), and there the charge +1 lies 0.30 eV higher. (0/−1) lies 0.96 eV above the valence-band top and 1.86 eV below the conduction-band bottom.", "Counting from the valence-band top, the study from r²SCAN's energies, in the same gap, has (+2/0) unsettled at 0.04 eV; (0/−1) at 1.10 eV. That study's energy at a charge of 0 isn't plain r²SCAN's, whose self-interaction tends to spread a carrier. The trapped hole's energy is taken from its orbital, as calculated in the same structure without that carrier. Not all of that study's levels are settled.", "At a charge of −1, it has 2 Mg at 2.02 Å, 1 In at 2.09 Å and 1 Ag at 2.25 Å, where S had 2 Mg at 2.45 Å, 1 In at 2.47 Å and 1 Ag at 2.57 Å. At a charge of 0, with one unpaired electron and 63% of the atoms' spin on one N, it has 2 Mg at 2.09 Å, 1 In at 2.14 Å and 1 Ag at 2.30 Å, where S had 2 Mg at 2.45 Å, 1 In at 2.47 Å and 1 Ag at 2.57 Å. At a charge of +2, with one unpaired electron and 61% of the atoms' spin on one N, it has 1 S at 1.68 Å, 2 Mg at 2.12 to 2.17 Å and 1 Ag at 2.46 Å, where S had 2 Mg at 2.45 Å, 1 In at 2.47 Å and 1 Ag at 2.57 Å (of which 1 In is now 4.67 Å away), and lies 1.4 Å off the site, and one S atom has moved 1.0 Å towards the defect's site.", "With self-interaction taken out, the study in r²SCAN traps a hole 1.10 eV from the valence-band top, at a charge of 0. Methods can differ by half an eV or more on such a carrier, even on one structure.", "That near the valence-band top, and at so high a charge, (+2/0) may not lie in the gap at all, given the error of the correction for the cell's size.", "HSE06 often makes so wide a gap too narrow, by a few tenths of an eV or, in the widest, by over 2 eV, so levels may lie further from one edge or both than is given, and one just inside the true gap may be missed."]}, "run_times": {"this_property": ["Our DFT code, r²SCAN single point (8 atoms, 75 k-points): 7 s on 4 vCPUs (AMD EPYC).", "Our DFT code, HSE06 single point (8 atoms, 75 k-points): 27 s on 16 vCPUs (AMD EPYC).", "Our DFT code, r²SCAN single point with band energies (8 atoms, 5×5×5 k-mesh, bands at 4 k-points): 8 s on 4 vCPUs (AMD EPYC).", "Our DFT code, r²SCAN DFPT Γ-point phonons, permittivity and Born charges with their ground state (8 atoms, 75 k-points, further k-points of its own for the field's response): 19 s on 16 vCPUs (AMD EPYC).", "pydefect, finite-size charge corrections, 25 runs: 2 to 4 s each on 4 vCPUs (AMD EPYC), summing to 59 s.", "Its runs, timed or not, include those on the perfect crystal, and the semilocal search for the defect's structures."]}}